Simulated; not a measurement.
{"formula": "Ba3Ag2In4", "space_group": "C2/m", "property": "optical response and colour of a metal", "method": {"name": "r²SCAN", "program": "dft", "known_error": "In our tests on 21 metals, its reflectance near 633 nm missed the measured one by 4 percentage points in the median, but by 19 to 28 in copper, TiN and AuAl₂, and in an earlier test by 38 in VN."}, "notes": ["The spectrum is that of independent particles, without local fields or spin–orbit coupling. The free electrons' damping isn't calculated, but taken as 0.1 eV. The transitions between bands are smeared by 0.1 eV, and their lifetimes, which would smooth peaks and dips, are left out.", "A reflectance is a flat surface's at normal incidence, and the colour is that of its mirror reflection in daylight. They and ε are means over polarisations. The film is free-standing and has that mean ε, and the sunlight is AM1.5G. The sphere is far smaller than the wavelength, and a value for a range is a mean over photon energy. The dip is the lowest clear local minimum from 390 to 750 nm, and its place is only rough.", "r²SCAN puts the filled d bands of Ag too high, so any transitions from them begin too low, in a true metal by some tenths of an eV.", "The lowest plasmon is taken as the first energy at which ε₁ rises through zero with an ε₂ under 2, or under 5 if that zero is sharp. The strongest peak of energy loss can lie far higher. Over 8 eV ε₁ often grazes zero, so the plasmon can be many eV wide, and another zero could have counted. Its energy hasn't been tested against measurement."], "values": {"unscreened_plasma_energy_of_free_electrons_eV": 2.74, "least_unscreened_plasma_energy_over_polarisations_eV": 2.13, "polarisation_of_plasmon_and_onset": "in the direction in which the crystal conducts best", "lowest_plasmon_eV": 9.77, "interband_onset_eV": null, "reflectance_percent": {"450 nm": 43, "550 nm": 55, "633 nm": 59, "650 nm": 58}, "permittivity_at_633_nm": {"ε1": -5.9, "ε2": 18}, "dip_in_reflectance": {"wavelength_nm": 460, "reflectance_percent": 43}, "interband_ε2": {"0.5 eV": 38, "0.75 eV": 23, "1 eV": 22, "1.25 eV": 28, "1.5 eV": 27, "2 eV": 17, "3 eV": 11, "5 eV": 3.8}, "plasmonic_quality_−ε1/ε2_at_633_nm": 0.33, "colour_CIELAB": {"L*": 79, "a*": 0, "b*": 11, "C*": 11}, "sunlight_absorbed_by_an_opaque_piece_percent": 45, "daylight_through_a_10_nm_film_percent": 34, "width_of_hyperbolic_range_eV": 0.0, "absorption_of_a_small_sphere_in_water_um2_per_um3": {"400 to 700 nm": 23, "700 to 1350 nm": 5.3}, "mean_interband_ε2_from_800_to_2500_nm": 26}, "structure": {"cell": {"a": 12.429, "b": 5.018, "c": 9.864, "beta": 111.31}, "sites": [["Ba", "2a", 0, 0, 0], ["Ba", "4i", 0.315, 0, 0.3558], ["Ag", "4i", 0.4075, 0, 0.7354], ["In", "4i", 0.0147, 0, 0.3552], ["In", "4i", 0.2555, 0, 0.9171]], "relaxed_in": "r²SCAN", "starting_structure": "a calculated one from the Alexandria database"}, "ground_state": {"method": "r²SCAN", "program": "dft", "energy_above_hull_meV_per_atom": 41, "magnetic_order": "none"}, "notes_on_the_results": {"notes": ["The free electrons' plasma energy is 2.74 eV (3.4 along b, 2.5 at 8° from c and 2.1 nearly perpendicular to the bc plane). The plasmon is given for light polarised in the direction in which the crystal conducts best. That polarisation's ε₁ first rises through zero at 0.89 eV, but with an ε₂ of 19 that is too damped to count as a plasmon. The lowest zero that is sharp, or has little loss, is the plasmon at 9.77 eV.", "Up to 8 eV, the mean ε₂ of the transitions between bands has a local peak of 29 at 1.4 eV. For light polarised in the direction in which the crystal conducts best, the ε₂ of the transitions between bands is already over 1 at 0.3 eV, the lowest energy that is looked at, so no onset is given. A clear window, in which it stays under 1 just above the plasmon, is looked for only where the plasmon lies under 5 eV.", "At 633 nm, by axis, ε is −10 + 22i at 40° from a, −5.8 + 16i along b and −1.7 + 16i at 19° from c. Depending on the polarisation, the reflectance runs from 52 to 65%, a contrast of 13 points.", "The absorption of a small sphere of it in water has no strong, clear peak between 0.5 and 5 eV, but rises to 128 μm² per μm³ by 5 eV. The sphere's plasmon needs ε₁ near −3.5 and a small ε₂.", "From 2.36 eV to 3.13 eV, ε₁ is negative for one polarisation and positive for another, and that is the widest of several such stretches. But to count as hyperbolic it has to be larger in size than ε₂ in both, and no such range is 0.05 eV wide. Within that stretch it comes nearest at 2.65 eV, where ε is −2.9 + 7.9i at 47° from a and 3.9 + 11i at 26° from c."]}, "run_times": {"this_property": ["r²SCAN single point with independent-particle optics (9 atoms, 240 k-points, 153 bands, k·p interpolation between the k-points): 58 s on 16 vCPUs (AMD EPYC)."]}}